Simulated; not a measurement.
{"material": "amorphous SiO₂/largely crystalline HfO₂ with an oxide layer of 50% Be and 50% Ga", "family": "dipole layers between amorphous silica and largely crystalline hafnia", "design": {"dopant": "Be", "codopant": "Ga", "share": 50}, "added_cations_1e14_per_cm2": {"Be": 3.63, "Ga": 3.63}, "method": "Learned potentials made this structure. NEP89 quenched the two films, and PET-MAD relaxed them, and then, with every mass set to 25 u, melted the middle of the stack at 5000 K, held it at 3200 K for 4.5 ps, cooled it to 1400 K in 9 ps and then to 100 K, and relaxed it. r²SCAN at 500 eV (PAW, Γ point, dipole correction) then relaxed it for up to 12 steps, towards 0.12 eV/Å. Atoms tagged 0 stayed where the potentials put them, and those tagged 2 moved as one body. The undoped stacks' and crystalline oxides' values were calculated beforehand in the DFT code, with the same PAW files. A threshold shift is the vacuum step of a blank, which is the same stack with a layer of HfO₂, less this stack's.", "check_against_measurements": "This method missed its check: for six elements, differences between mean shifts were 0.32 V off, where 0.25 was allowed and predicting no change gives 0.44. That supports a large change's direction, and not its size. The other quantities are unchecked. No measured shift was compared for Be. No measured shift was compared for Ga.", "limits": "There is no silicon channel, gate metal or fixed charge, and the layer was put at the interface by hand. The potentials have no explicit long-range electrostatics. PET-MAD's energies favour large dipoles more than r²SCAN's do, so it probably exaggerates differences between layers. The slab's free faces can set its gap. The melt's height is fixed by an assumed volume for each oxide, which the added thickness mostly repeats.", "note": "This is one small glass. Its step scatters from glass to glass by 0.6 to 1.2 V, depending on the layer, so only the mean of many is a prediction. A state's shares are as the DFT code divides it among the atoms, and another division would give other shares.", "zero_of_the_shifts": "The blank only adds HfO₂ to HfO₂, which should shift nothing, yet its vacuum step lies 0.26 ± 0.05 V from that of the stack with no layer, for an unknown cause. So the zero of these shifts is unsure by about that much, and those from the blank were mostly more negative than the measured ones.", "threshold_shift_of_all_cells_V": {"mean": 0.03, "standard_error": 0.076, "cells": 126, "mean_from_the_stack_with_no_layer": 0.293}, "r2SCAN": {"vacuum_step_hafnia_less_silica_eV": -2.526, "slab_gap_eV": 3.576, "highest_filled_state_shares": {"O": 0.95, "Si": 0.03, "Hf": 0.0, "Be": 0.0, "Ga": 0.02}, "lowest_empty_state_shares": {"O": 0.47, "Si": 0.0, "Hf": 0.46, "Be": 0.01, "Ga": 0.05}, "threshold_shift_V": 0.668, "largest_force_left_eV_per_angstrom": 0.111, "dopants": {"Be": {"effective_coordination_number": 2.94, "oxygen_bond_angstrom": 1.561, "share_of_its_oxygens_on_Si": 0.3, "share_of_its_oxygens_on_Hf": 0.6}, "Ga": {"effective_coordination_number": 4.17, "oxygen_bond_angstrom": 1.878, "share_of_its_oxygens_on_Si": 0.27, "share_of_its_oxygens_on_Hf": 0.67}}, "Si_O_Si_bridges": 43, "oxygens_on_one_Si": 10, "O_O_bonds": 0}, "structure_from_the_learned_potentials": {"cell_angstrom": [10.5, 10.5, 28.0], "elements": "O O Si O Si O O O O O Si Si O O O O O O O Si O O Si O O O O O Si O O O O Si O Si O Si O O Si O O O Si O O O Si O Si Si Si Si Si O O O O O O O O O Si Si Si Si O Si O Si Hf O O O Hf Hf O O O O O O Hf Hf O O O O O O O O O O O O O O O Hf Hf O O Hf Hf O O Hf Hf O O O Hf O O Hf Hf Hf O Hf O O O O O Hf O O Hf Hf O Hf O O O O Hf Hf O O Hf Hf Be Ga O O Ga O Ga O O O O Ga Be O Be Be O O", "tags": "000100110111100000111011001101010000010101100100101111111100111110000000112212212121222121111221222222112111122221221122112121122211211112121112111111111111111111", "positions_angstrom": [[3.497, 2.172, 6.182], [4.709, 10.22, 8.509], [0.591, 2.062, 8.543], [7.344, 2.527, 9.281], [2.102, 1.363, 6.192], [1.678, 7.81, 5.084], [3.084, 1.032, 10.166], [4.147, 4.289, 12.578], [9.574, 1.588, 8.2], [8.701, 0.518, 10.44], [7.017, 4.061, 9.641], [9.507, 5.166, 11.195], [5.992, 4.436, 10.846], [1.025, 2.388, 5.526], [9.637, 4.157, 6.274], [4.038, 8.484, 5.736], [7.383, 0.137, 8.151], [5.687, 0.768, 6.342], [7.083, 8.4, 12.118], [4.832, 5.319, 11.568], [10.386, 6.123, 10.213], [10.448, 8.305, 8.817], [4.552, 1.011, 9.519], [8.404, 4.637, 10.182], [1.365, 6.654, 7.464], [8.922, 6.267, 7.895], [8.225, 7.557, 9.994], [2.342, 7.873, 9.731], [2.509, 8.99, 5.842], [5.539, 0.983, 10.819], [2.26, 10.498, 5.316], [4.337, 1.625, 13.156], [4.19, 7.248, 8.112], [8.236, 1.189, 9.019], [9.948, 6.637, 5.549], [6.011, 10.142, 7.483], [7.526, 5.428, 5.855], [3.858, 7.32, 9.68], [5.747, 3.474, 6.256], [6.251, 4.791, 17.318], [4.978, 2.168, 6.796], [10.177, 4.048, 12.047], [0.754, 2.162, 10.105], [4.911, 2.234, 8.439], [9.001, 5.64, 6.403], [8.764, 6.27, 12.32], [5.216, 6.1, 6.216], [1.629, 1.094, 7.74], [1.801, 1.428, 11.085], [0.963, 3.523, 7.903], [3.586, 7.686, 15.282], [9.512, 7.035, 9.16], [5.494, 8.26, 11.968], [3.417, 2.939, 13.087], [8.418, 7.755, 11.578], [3.882, 5.857, 10.368], [4.886, 8.291, 10.466], [2.188, 2.591, 12.127], [6.573, 4.87, 8.309], [2.074, 9.091, 7.394], [9.223, 0.35, 13.561], [5.066, 9.654, 12.7], [6.86, 1.263, 13.163], [1.067, 0.183, 11.748], [5.526, 0.747, 12.46], [6.244, 4.941, 6.702], [4.938, 7.596, 6.744], [1.471, 7.997, 8.39], [6.199, 8.6, 7.016], [1.042, 6.544, 5.865], [1.518, 5.007, 5.581], [0.704, 3.779, 6.301], [8.083, 5.75, 17.414], [8.915, 3.945, 17.062], [6.347, 6.504, 21.101], [9.847, 3.981, 20.911], [9.986, 3.625, 18.838], [8.097, 5.388, 21.393], [8.093, 9.268, 22.847], [10.134, 9.644, 16.777], [6.347, 3.979, 20.909], [0.925, 3.792, 16.724], [2.847, 6.503, 21.103], [3.366, 4.972, 16.953], [4.596, 5.389, 21.393], [1.095, 0.141, 21.379], [8.1, 6.829, 22.913], [8.065, 10.148, 19.055], [9.846, 1.26, 21.093], [3.03, 7.468, 16.845], [2.803, 3.338, 14.524], [1.024, 7.954, 18.796], [4.575, 5.158, 19.25], [4.594, 9.268, 22.851], [4.597, 6.828, 22.916], [1.542, 2.575, 18.937], [6.344, 9.232, 20.898], [4.595, 4.015, 22.862], [9.847, 6.506, 21.091], [4.594, 1.573, 22.908], [9.847, 9.234, 20.896], [6.347, 7.978, 22.484], [2.012, 4.865, 15.349], [2.598, 10.109, 17.416], [2.847, 9.229, 20.897], [4.834, 6.36, 17.53], [10.057, 2.47, 15.969], [7.987, 2.738, 19.325], [6.208, 9.741, 16.698], [1.095, 5.389, 21.392], [9.847, 7.976, 22.478], [1.097, 4.015, 22.864], [1.096, 1.572, 22.91], [0.18, 5.223, 14.324], [2.847, 7.978, 22.484], [2.846, 1.255, 21.092], [4.147, 2.637, 18.656], [1.473, 9.875, 15.659], [9.846, 2.722, 22.491], [6.346, 2.721, 22.49], [9.672, 8.576, 12.094], [2.849, 1.057, 18.807], [8.095, 4.014, 22.866], [9.408, 6.606, 16.267], [2.845, 3.979, 20.908], [4.637, 0.049, 19.269], [2.909, 6.454, 14.509], [4.595, 0.139, 21.377], [1.092, 6.827, 22.913], [6.346, 1.256, 21.095], [10.214, 9.356, 18.737], [6.069, 3.382, 18.783], [8.096, 1.572, 22.912], [2.687, 4.202, 18.712], [4.48, 7.929, 18.844], [7.898, 8.34, 14.984], [0.978, 5.091, 19.261], [1.095, 9.267, 22.85], [9.624, 7.044, 14.399], [8.096, 0.142, 21.378], [6.755, 7.412, 17.712], [5.219, 6.69, 12.428], [6.084, 9.218, 18.692], [2.846, 2.721, 22.487], [8.261, 1.59, 13.659], [2.724, 8.448, 18.447], [8.182, 0.888, 15.951], [9.123, 2.906, 14.214], [8.991, 9.852, 15.125], [0.946, 1.179, 15.328], [9.772, 10.41, 11.808], [3.111, 9.126, 14.79], [1.065, 0.107, 19.353], [6.411, 1.736, 17.533], [8.482, 5.346, 19.249], [8.15, 1.32, 18.142], [6.688, 0.69, 16.407], [0.244, 8.595, 14.614], [6.539, 8.379, 15.865], [9.987, 3.996, 13.517], [9.909, 1.715, 17.885], [5.206, 7.444, 15.605]]}, "structure_after_r2SCAN": {"cell_angstrom": [10.5, 10.5, 28.0], "elements": "O O Si O Si O O O O O Si Si O O O O O O O Si O O Si O O O O O Si O O O O Si O Si O Si O O Si O O O Si O O O Si O Si Si Si Si Si O O O O O O O O O Si Si Si Si O Si O Si Hf O O O Hf Hf O O O O O O Hf Hf O O O O O O O O O O O O O O O Hf Hf O O Hf Hf O O Hf Hf O O O Hf O O Hf Hf Hf O Hf O O O O O Hf O O Hf Hf O Hf O O O O Hf Hf O O Hf Hf Be Ga O O Ga O Ga O O O O Ga Be O Be Be O O", "tags": "000100110111100000111011001101010000010101100100101111111100111110000000112212212121222121111221222222112111122221221122112121122211211112121112111111111111111111", "positions_angstrom": [[3.497, 2.172, 6.182], [4.709, 10.22, 8.509], [0.591, 2.062, 8.543], [7.343, 2.527, 9.285], [2.102, 1.363, 6.192], [1.678, 7.81, 5.084], [3.033, 0.921, 10.13], [4.296, 4.347, 12.666], [9.574, 1.588, 8.2], [8.703, 0.54, 10.456], [7.037, 4.064, 9.633], [9.511, 5.186, 11.19], [6.029, 4.463, 10.846], [1.025, 2.388, 5.526], [9.637, 4.157, 6.274], [4.038, 8.484, 5.736], [7.383, 0.137, 8.151], [5.687, 0.768, 6.342], [7.125, 8.507, 12.044], [4.903, 5.368, 11.588], [10.393, 6.13, 10.21], [10.448, 8.305, 8.817], [4.513, 1.006, 9.498], [8.431, 4.621, 10.179], [1.365, 6.654, 7.464], [8.922, 6.267, 7.895], [8.219, 7.545, 9.967], [2.341, 7.868, 9.734], [2.509, 8.99, 5.842], [5.485, 1.016, 10.808], [2.26, 10.498, 5.316], [4.346, 1.66, 13.179], [4.19, 7.248, 8.112], [8.236, 1.189, 9.019], [9.948, 6.637, 5.549], [6.011, 10.142, 7.483], [7.526, 5.428, 5.855], [3.861, 7.335, 9.682], [5.747, 3.474, 6.256], [6.06, 4.564, 17.29], [4.978, 2.168, 6.796], [10.167, 4.087, 12.08], [0.728, 2.131, 10.107], [4.911, 2.234, 8.439], [9.001, 5.64, 6.403], [8.75, 6.318, 12.298], [5.216, 6.1, 6.216], [1.629, 1.094, 7.74], [1.827, 1.47, 11.074], [0.963, 3.523, 7.903], [3.457, 7.564, 15.177], [9.518, 7.034, 9.147], [5.537, 8.317, 11.937], [3.471, 3.002, 13.015], [8.452, 7.818, 11.53], [3.912, 5.89, 10.416], [4.878, 8.329, 10.464], [2.382, 2.75, 11.88], [6.573, 4.87, 8.309], [2.074, 9.091, 7.394], [9.166, 0.271, 13.634], [5.088, 9.686, 12.713], [6.868, 1.306, 13.081], [1.063, 0.37, 11.952], [5.514, 0.783, 12.434], [6.244, 4.941, 6.702], [4.938, 7.596, 6.744], [1.471, 7.997, 8.39], [6.199, 8.6, 7.016], [1.042, 6.544, 5.865], [1.518, 5.007, 5.581], [0.704, 3.779, 6.301], [7.846, 5.571, 17.43], [8.912, 3.914, 17.004], [6.045, 6.256, 21.043], [9.545, 3.733, 20.853], [9.696, 3.384, 18.835], [7.795, 5.14, 21.335], [7.791, 9.02, 22.789], [9.914, 9.569, 16.654], [6.045, 3.731, 20.851], [1.014, 3.696, 16.71], [2.544, 6.255, 21.044], [3.29, 4.78, 16.827], [4.294, 5.141, 21.335], [0.793, -0.107, 21.321], [7.798, 6.581, 22.855], [7.788, 9.964, 18.928], [9.544, 1.012, 21.035], [2.757, 7.215, 16.664], [2.656, 3.347, 14.371], [0.705, 7.732, 18.628], [4.274, 4.942, 19.179], [4.292, 9.021, 22.793], [4.295, 6.58, 22.858], [1.216, 2.355, 18.899], [6.042, 8.984, 20.839], [4.293, 3.767, 22.804], [9.545, 6.258, 21.033], [4.292, 1.325, 22.85], [9.545, 8.987, 20.837], [6.045, 7.73, 22.425], [1.967, 4.883, 15.25], [2.315, 9.882, 17.353], [2.544, 8.981, 20.839], [4.637, 6.147, 17.508], [10.123, 2.474, 15.933], [7.702, 2.506, 19.139], [5.867, 9.51, 16.638], [0.793, 5.141, 21.334], [9.545, 7.728, 22.42], [0.795, 3.767, 22.806], [0.794, 1.324, 22.852], [0.016, 5.132, 14.441], [2.544, 7.73, 22.426], [2.544, 1.008, 21.033], [3.794, 2.43, 18.562], [1.31, 9.752, 15.531], [9.544, 2.474, 22.433], [6.044, 2.474, 22.431], [9.725, 8.63, 11.985], [2.54, 0.833, 18.764], [7.793, 3.767, 22.807], [9.068, 6.605, 16.311], [2.543, 3.731, 20.85], [4.328, -0.164, 19.224], [2.869, 6.373, 14.283], [4.293, -0.108, 21.319], [0.79, 6.58, 22.855], [6.044, 1.008, 21.037], [9.906, 9.148, 18.616], [5.75, 3.143, 18.712], [7.794, 1.325, 22.853], [2.359, 3.977, 18.522], [4.147, 7.739, 18.728], [7.664, 8.283, 14.886], [0.691, 4.864, 19.211], [0.793, 9.02, 22.792], [9.42, 6.933, 14.445], [7.794, -0.106, 21.32], [6.516, 7.182, 17.9], [5.326, 6.744, 12.422], [5.8, 9.001, 18.638], [2.544, 2.474, 22.429], [8.245, 1.556, 13.634], [2.407, 8.191, 18.265], [7.744, 0.694, 15.95], [9.099, 2.822, 14.203], [8.698, 9.805, 15.142], [0.935, 1.114, 15.33], [9.784, 10.458, 11.823], [3.029, 9.045, 14.77], [0.738, -0.12, 19.28], [6.013, 1.511, 17.498], [8.194, 5.107, 19.249], [7.875, 1.115, 17.893], [6.248, 0.48, 16.368], [0.194, 8.318, 14.599], [6.27, 8.316, 15.651], [9.902, 3.964, 13.528], [9.657, 1.579, 17.682], [5.051, 7.28, 15.576]]}, "run_times": ["melt and quench of 2 cells with the learned potential PET-MAD, 64 runs (162 atoms): 2,162 to 5,181 s each on 4 vCPUs (AMD EPYC, Intel Xeon).", "r²SCAN relaxation, 127 runs (162 atoms): 99 to 544 s each on 16 vCPUs (AMD EPYC, Intel Xeon).", "HSE06 single point, 4 runs (162 atoms): 390 to 727 s each on 16 vCPUs (AMD EPYC, Intel Xeon)."]}